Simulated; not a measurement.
{"formula": "Ac2PaPuN6", "space_group": "P2_1/c", "property": "effective masses", "method": {"name": "r²SCAN without spin–orbit coupling or phonons, as the bare bands' conductivity masses, averaged over each edge's carriers at 300 K", "program": "The DFT code and BoltzTraP2 26.3.1", "known_error": "We have no test on magnets or on bands as narrow as its electrons', whose masses depend strongly on the functional, and whose real carriers often hop as small polarons."}, "notes": ["A carrier's mass is the harmonic mean over directions.", "The distance to the next band is the least at one k-point, among the states within 0.1 eV of the edge.", "The moments are held in their order, which a real crystal may have lost at 300 K. Another order, even of nearly the same energy, can halve or double a heavy mass.", "In reality an actinide's 5f bands are much changed by spin–orbit coupling and by correlation, which are left out, so the figures for any edge that is made of them are only a rough guide.", "The remaining notes are on the crystal's structure and ground state.", "Few compounds of Pa have been made, so a missing competing phase is likelier than usual.", "A partly filled 5f shell has several states in r²SCAN, and a calculation can end in one that is up to 0.1 eV per atom above the lowest, with another gap and another ranking of the magnetic orders.", "r²SCAN puts the filled 5f levels of plutonium too high and the empty ones too low, so the real gap may be much wider than r²SCAN's.", "The ground state's band edges weren't searched for again with spin–orbit coupling, so its gap with that may be too wide. The ground state's two gaps alone don't show whether spin–orbit coupling has inverted the bands.", "With spin–orbit coupling a gap in r²SCAN is usually too narrow, unless the bands are inverted, so it needn't be nearer the real one than the gap without.", "r²SCAN can choose the wrong magnetic order, or give one to a crystal that really has none."], "caution": "Some of these results are doubtful; see the notes after them.", "structure": {"cell": {"a": 6.092, "b": 6.056, "c": 10.5, "beta": 125.17}, "sites": [["Ac", "4e", 0.2558, 0.0199, 0.7508], ["Pa", "2a", 0, 0, 0], ["Pu", "2d", 0.5, 0, 0.5], ["N", "4e", 0.1843, 0.0118, 0.2576], ["N", "4e", 0.2771, 0.7129, 0.0383], ["N", "4e", 0.322, 0.2297, 0.0397]], "relaxed_in": "r²SCAN", "starting_structure": "a calculated one from the Alexandria database"}, "values": {"electron_mass_mₑ": 4.2, "electron_masses_by_direction_mₑ": {"along b": 3.0, "at 20° from the normal to the bc plane": 3.1, "along [10−1]": 15}, "electron_density_of_states_mass_mₑ": 4.2, "effective_density_of_conduction_states_at_300_K_per_cm3": 2.2e+20, "distance_to_the_next_conduction_band_of_its_spin_eV": 0.0, "hole_mass_mₑ": 1.3, "hole_masses_by_direction_mₑ": {"at 2° from a": 1.1, "at 2° from the normal to the ab plane": 1.4, "along b": 1.5}, "hole_density_of_states_mass_mₑ": 1.4, "effective_density_of_valence_states_at_300_K_per_cm3": 4.2e+19, "distance_to_the_next_valence_band_of_its_spin_eV": 0.04}, "ground_state": {"method": "r²SCAN", "program": "dft", "energy_above_hull_meV_per_atom": 0, "magnetic_order": "antiferromagnetic"}, "notes_on_the_results": {"notes": ["Spin–orbit coupling, which is left out, takes much of r²SCAN's gap, so the real masses may be far from these, and even several times lighter.", "HSE06 puts a band edge in another valley, so the masses may differ from these.", "The gap of these bands, 0.97 eV, is well under HSE06's, 1.86, so their edges may be other states than the real ones, or have other shapes.", "The magnetic cell is twice as large as the crystal's primitive cell. That folds the bands, so the next band can be the same one, brought from another wavevector.", "The remaining notes are on the crystal's structure and ground state.", "The ground state's moments on plutonium are the spins alone, without the orbital moments that spin–orbit coupling brings. The real moments on plutonium, and their order, may be quite different, or they may vanish."]}, "run_times": {"this_property": ["r²SCAN single point with band energies, 8 runs (40 atoms, 54 k-points, spin-polarised): from 2.0 min (bands at 33 k-points) to 9.1 min (bands at 160 k-points) on 16 vCPUs, summing to 41 min.", "BoltzTraP2, band interpolation and Boltzmann transport (40 atoms, 34 bands, 480 irreducible k-points): 11 s on 4 vCPUs (Intel Xeon).", "Together these used 11 vCPU-hours."]}}